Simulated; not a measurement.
{"formula": "CsNaZrSe3", "space_group": "Cmcm", "property": "refractive index and optical absorption", "method": {"name": "r²SCAN+rVV10 by independent particles, moved to HSE06's gap, without excitons, local fields, phonons or spin–orbit coupling", "program": "dft", "known_error": "In our tests on 54 crystals with direct gaps over 1.2 eV, it missed the refractive index measured below the gap by 3% on average, while Abbe numbers were about a quarter too high, and absorption near the edge was often only half the measured."}, "notes": ["The onsets share the error of HSE06's gap. In our tests on 150 semiconductors to which it gave 1 to 4 eV, HSE06 missed the measured gap by 0.3 eV on average, and was up to about 1 eV too narrow in ionic ones.", "Coordinates of k are in the reciprocal axes of the conventional cell.", "The remaining notes are on the crystal's structure and ground state.", "The gap in r²SCAN+rVV10 is typically 20 to 30% too narrow, by our tests."], "structure": {"cell": {"a": 7.604, "b": 13.84, "c": 7.332}, "sites": [["Cs", "4c", 0, 0.2409, 0.25], ["Na", "4c", 0, 0.9319, 0.25], ["Zr", "4c", 0, 0.5533, 0.25], ["Se", "4c", 0, 0.7306, 0.25], ["Se", "8e", 0.2653, 0, 0]], "relaxed_in": "r²SCAN+rVV10", "starting_structure": "a calculated one from the Alexandria database"}, "values": {"refractive_index_at_long_wavelengths": 2.26, "electronic_permittivity": 5.11, "refractive_index_at_589_nm": 2.49, "refractive_index_at_589_nm_by_polarisation": {"along a": 2.38, "along b": 2.38, "along c": 2.71}, "birefringence_at_long_wavelengths": 0.163, "birefringence_at_589_nm": 0.325, "abbe_number": null, "onset_of_direct_absorption_at_1_per_μm_eV": 2.42, "onset_above_band_gap_eV": 0.19, "onset_of_direct_absorption_at_10_per_μm_eV": 2.65, "direct_absorption_at_589_nm_per_μm": 0, "efficiency_of_an_ideal_solar_cell_0.5_μm_thick_by_direct_absorption_percent": 13.1}, "ground_state": {"method": "r²SCAN+rVV10", "program": "dft", "energy_above_hull_meV_per_atom": 40, "magnetic_order": "none"}, "notes_on_the_results": {"notes": ["Every transition is moved up by 0.49 eV, which makes the least direct gap 2.30 eV, as in HSE06. The band gap in HSE06 is 2.24 eV, and without phonons nothing is absorbed between the two.", "The transition across r²SCAN+rVV10's least direct gap, at the zone-boundary point k = (0, 1, 0), is weak: its Kane energy 2|p|²/m is 0.10 eV, as a mean over polarisations (0.00 along a, 0.00 along b and 0.29 along c). The first transition at that point whose mean Kane energy is 1 eV or more lies 0.32 eV higher.", "Some polarisation reaches 1 per μm at 2.39 eV, and at 3.54 eV all of them do, a spread of 1.15 eV. By axis, it is first reached at 2.52 eV along a, 3.54 eV along b and 2.39 eV along c.", "Up to 9 eV, the mean ε₂, smoothed by 0.1 eV, has peaks of 3.0 at 2.8 eV, 7.1 at 3.9 eV and 5.7 at 6.3 eV.", "The mean index rises by 0.3754 from 656 to 486 nm, for an Abbe number of 4.0, which doesn't count, since the crystal absorbs at or near those wavelengths.", "Sunlight (AM1.5G) offers 10.0 mA/cm² above the band gap of 2.24 eV, of which a film 500 nm thick on a mirror, with no reflection at its front, absorbs 7.4 by direct transitions. With only the radiative loss of a perfect absorber with that gap, a film's efficiency would be 13.1%."]}, "run_times": {"this_property": ["HSE06 single point with band energies (12 atoms, 36 k-points, bands at 4 k-points): 24 s on 16 vCPUs (Intel Xeon).", "r²SCAN+rVV10 single point with independent-particle optics (12 atoms, 48 k-points, 24-point k-mesh for the optics, 155 bands, k·p interpolation between the k-points): 2.0 min on 4 vCPUs (Intel Xeon).", "r²SCAN+rVV10 single point with independent-particle optics (12 atoms, 48 k-points, 1 k-point for the optics, 34 empty bands): 48 s on 4 vCPUs (Intel Xeon).", "Together these used 17 vCPU-minutes."]}}